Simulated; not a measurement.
{"material": "HfO2 with Ba on 3.12% of the cation sites and compensating vacancies on 1.56% of the O sites, as a (111) film at -3% biaxial strain", "series": ["Fluorite oxides with 1 Ba on cation sites and 1 anion vacancy, in a cell of 32 formula units, as a (111) film at -3% strain: the host changes", "HfO2 with 1 X on cation sites and 1 anion vacancy, in a cell of 32 formula units, as a (111) film at -3% strain: the element X changes", "HfO2 with 1 Ba on cation sites and 1 anion vacancy, in a cell of 32 formula units, as a (111) film: the strain changes"], "method": "Plane-wave PAW DFT in our DFT code, with static nuclei, in a neutral periodic cell of 32 formula units, Hf31BaO63. Structures were searched with the learned potential PET-MAD, which also proposed the steps, and relaxed on r²SCAN+rVV10's forces at the k-point (¼, ¼, ¼). Values in r²SCAN, PBEsol and LDA are each relaxed again in that functional, on its own lattice, and HSE06's are single points on the r²SCAN+rVV10 structures. Energies, gaps and charges are taken on four k-points that include Γ, after a search for lower electronic states, which also tries spin in the main method, and in the others if the gap is narrow. A gap is between the last filled and the first empty level there, a defect's included. The smooth cutoff is centred at 570 eV, or 510 eV in HSE06. The film is a bulk cell with no surfaces, whose plane is held at this strain from the same composition's stress-free polar phase (positive is tensile). It can stretch and shear out of that plane. The polar phase's long axis is a, its polar and spacer layers alternate along b, and its polar axis is c. Space groups are those of the pure oxides. Each phase was tested for a plateau by relaxing its atoms further, towards 0.001 eV/Å, and then its cell if they moved, and any fall of over 0.5 meV per formula unit was kept. The cations are in one fixed quasi-random arrangement. Coordinations are Hoppe's effective ones, with their weighted bond lengths. PET-MAD tried each compensating vacancy or guest anion on each site in turn, separately in each stress-free phase. The search for the tetragonal phase leans against forms in which Hf and Zr lose their eighth bond, and of two searches for a sevenfold phase, one that keeps it whole is preferred to one that half collapses. Each rival phase is clamped to the same plane, in the lowest of the orientations that fit it best. The polar phase has the film's named orientation, and is listed again in its own lowest one, which is the fair match for its rivals. Lattices are in the first one's axes. The orientations that are tried follow the pure phase's shape and symmetry, so with dopants or vacancies an untried one can lie lower. The other methods keep the main one's orientations, which needn't be their lowest, as the functionals differ in how far they favour a denser one. A phase that wasn't found may last in an orientation that fits less well. Two cells' levels are lined up by the mean electrostatic potential at their O atoms. There is no vibrational, surface or interface energy.", "known_errors": ["The checks against measurements give mean differences, for r²SCAN+rVV10 unless another method is named. Our marks were set beforehand. A value's is in brackets, and changes between compositions or stresses have to be within 50% of their size, with 80% going the right way.", "The polar phase's lattice constants, against measured ones of HfO2 with Ce, Y or Zr and of ZrO2: 0.6% off on 16 values (mark 1%). This met our marks.", "The HSE06 gap, against a film of Hf0.5Zr0.5O2: 6% too high on 1 value (mark 10%). This met our marks.", "The tetragonal phase's energy over the monoclinic's at 0 K, against the heats of that change in hot HfO2 and ZrO2: 28% too high on 2 values (mark 30%); the change is 98% off. This missed our marks.", "Whether the dopants with which one lab found a high remanent polarisation (Y, La, Sr, Ba, Nd, Sm and Er) favour polar over monoclinic HfO2, at 6.25%, more than those with a low one (Al, Ga, In, Mg, Co and Ni): 42 of 42 pairs go the right way. This met our marks. The order within either group wasn't tested.", "Which way HfO2's phases move with more Y, Sr, Ba, Mg or Ce, against experiment: 5 of 6 go the right way. This met our marks. The wrong one is Mg's.", "Other dopants weren't checked, nor the effects of vacancies or strain.", "VASP's r²SCAN+rVV10 differs by 6% on 23 energies (of 36 meV per formula unit on average).", "In undoped crystals, on 33 energies (of 47 meV per formula unit on average), the differences from the RPA are 6% for r²SCAN+rVV10, 33% for r²SCAN, 13% for PBEsol, 35% for LDA and 50% for HSE06.", "A doped cell's stress-free phases are searched twice, the second time harder. So a lower form may remain.", "Another quasi-random arrangement of the dopants changed 84 energies between phases by 24% on average, and 28 meV per formula unit at most."], "doubts": ["Some of these results are doubtful; see the notes after them."], "lowest_of_these": {"note": "In r²SCAN+rVV10 a cell that isn't counted as its phase lies lower still: the Pbcn start's end."}, "phases": {"polar orthorhombic (Pca2₁)": {"search": "PET-MAD relaxed 17 starts, of which 17 kept this phase, and r²SCAN+rVV10 refined 1.", "lowest_sites_found": [{"what": "anion vacancy", "bonded_sites": ["Ba", "Hf", "Hf"], "nearest_dopant_A": 2.1}]}, "monoclinic (P2₁/c)": {"search": "PET-MAD relaxed 2 starts, of which 0 kept this phase, and r²SCAN+rVV10 refined 1.", "not_found": "In r²SCAN+rVV10 it relaxed to a structure nearer to the tetragonal phase. It ended 0.38 Å rms from the pure tetragonal phase, with 3 atoms over 0.7 Å from its sites, and 43% of the way to the monoclinic phase. That end lies at -13.6 meV per formula unit from the polar phase."}, "antipolar orthorhombic (Pbca)": {"search": "PET-MAD relaxed 18 starts, of which 18 kept this phase, and r²SCAN+rVV10 refined 2.", "lowest_sites_found": [{"what": "anion vacancy", "bonded_sites": ["Ba", "Hf", "Hf"], "nearest_dopant_A": 2.0}]}, "tetragonal (P4₂/nmc)": {"search": "PET-MAD relaxed 19 starts, of which 18 kept this phase, and r²SCAN+rVV10 refined 2.", "lowest_sites_found": [{"what": "anion vacancy", "bonded_sites": ["Ba", "Hf", "Hf", "Hf"], "nearest_dopant_A": 2.0}]}, "non-polar orthorhombic (Pbcn)": {"search": "PET-MAD relaxed 2 starts, of which 0 kept this phase, and r²SCAN+rVV10 refined 1.", "not_found": "In r²SCAN+rVV10 it relaxed to a structure nearer to the tetragonal phase. It ended 0.36 Å rms from the pure tetragonal phase, with 2 atoms over 0.7 Å from its sites, and 39% of the way to the monoclinic phase. That end lies at -43.6 meV per formula unit from the polar phase."}, "best-oriented polar": {"search": "PET-MAD relaxed 20 starts, of which 19 kept this phase, and r²SCAN+rVV10 refined 2."}}, "notes_on_the_results": {"doubts": ["The cell that is listed as tetragonal is so only on average. It has distorted with the cell's own period, and only 29% of the Hf and Zr that could have eight bonds keep them. An undistorted tetragonal phase would lie higher."]}, "run_times": ["one phase's search with PET-MAD, and its r²SCAN+rVV10 relaxations in our DFT code, 5 runs (95 atoms): 402 to 1,576 s each on 4 vCPUs (AMD EPYC).", "one phase's search with PET-MAD, and its r²SCAN+rVV10 relaxations in our DFT code, 5 runs (95 atoms): 531 to 2,092 s each on 8 vCPUs (AMD EPYC).", "tighter r²SCAN+rVV10 relaxations of the phases in our DFT code, 5 runs (95 atoms): 55 to 126 s each on 8 vCPUs (AMD EPYC, Intel Xeon).", "one phase's r²SCAN+rVV10 relaxations in our DFT code as a clamped film, with starts and steps from PET-MAD, 6 runs (95 atoms): 153 to 1,174 s each on 8 vCPUs (AMD EPYC, Intel Xeon).", "r²SCAN+rVV10 single points in our DFT code, with a search for lower electronic states and Bader charges (95 atoms): 2,831 s on 8 vCPUs (Intel Xeon).", "the phases, bands and saddle relaxed again in r²SCAN, in our DFT code, with steps from PET-MAD (95 atoms): 1,350 s on 8 vCPUs (AMD EPYC).", "tighter r²SCAN relaxations of the phases in our DFT code (95 atoms): 755 s on 8 vCPUs (Intel Xeon).", "r²SCAN single points in our DFT code, with a search for lower electronic states (95 atoms): 880 s on 8 vCPUs (Intel Xeon).", "the phases, bands and saddle relaxed again in PBEsol, in our DFT code, with steps from PET-MAD (95 atoms): 1,668 s on 8 vCPUs (Intel Xeon).", "tighter PBEsol relaxations of the phases in our DFT code (95 atoms): 184 s on 8 vCPUs (Intel Xeon).", "PBEsol single points in our DFT code, with a search for lower electronic states (95 atoms): 173 s on 8 vCPUs (Intel Xeon).", "the phases, bands and saddle relaxed again in LDA, in our DFT code, with steps from PET-MAD (95 atoms): 1,152 s on 8 vCPUs (Intel Xeon).", "tighter LDA relaxations of the phases in our DFT code (95 atoms): 422 s on 8 vCPUs (Intel Xeon).", "LDA single points in our DFT code, with a search for lower electronic states (95 atoms): 167 s on 8 vCPUs (Intel Xeon).", "HSE06 single points in our DFT code, with a search for lower electronic states (95 atoms): 2,195 s on 16 vCPUs (Intel Xeon).", "HSE06 single points in our DFT code, with a search for lower electronic states (95 atoms): 14 s on one H100."]}